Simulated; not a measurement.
{"film": "CuAl", "face": "η₂-CuAl(001)", "precursor": "Cu(hfac)(vtms)", "co_reactants": ["Al(C2H5)3"], "abbreviations": {"vtms": "vinyltrimethylsilane, SiC5H12", "Hhfac": "hexafluoroacetylacetone (enol), C5H2O2F6", "hfac": "hexafluoroacetylacetonate, C5HO2F6"}, "about": "A calculated cycle of thermal atomic layer deposition (ALD), in growth on one face of the film itself, so it says nothing of nucleation on another material. Its values are calculated, and use a measurement only where they say so. The precursor and the process may never have been tried, and volatility wasn't calculated. * marks an adsorbed species, (g) a gas and (s) a solid. Formulas show which atoms are joined, and no multiple bonds.", "caveat": "In rev-vdW-DF2's tests of this slab with Cl, CO and an adatom, a finer k-mesh than the energies' moved an energy of adsorption by up to 0.02 eV (1.6%), a wider cell (where the site was the same) by 0.01 eV (1.1%), and more held layers by 0.05 eV (3.6%), where the percentages are of those energies' mean size. The film is taken to be this form of the crystal, though it may grow in another, or be amorphous.", "series": ["Thermal ALD on η₂-CuAl(001) with Al(C2H5)3, in which the metal's precursor changes", "Thermal ALD on η₂-CuAl(001) from Cu(hfac)(vtms), in which the co-reactant changes", "Thermal ALD from Cu(hfac)(vtms) and Al(C2H5)3, in which the film or its face changes"], "conditions": "Cu(hfac)(vtms) at 10 Pa for 2 s, then Al(C2H5)3 at 100 Pa for 10 s, each followed by 5 s in vacuum. Single Al(C2H5)3 units are in equilibrium with larger molecules, which are taken to land as such units with no barrier.", "method": {"slab": "The slab was cut from the crystal at rev-vdW-DF2's lattice (a = 12.064, b = 4.085, c = 6.914 Å), and is 11.3 Å thick, with its lowest 70% of atoms held and Al and Cu outermost. That cell is monoclinic, with β = 124.9°. In rev-vdW-DF2 it had the lowest surface energy of 43 endings of 6 low-index faces that aren't polar, each in its smallest cell, at chemical potentials midway between those of the film's equilibria with its two neighbouring solids.", "dft": "Plane-wave PAW DFT in our DFT code. Each adsorbed fragment and each step was calculated alone on a slab about 11 to 14 Å wide. Learned potentials proposed poses and paths, and rev-vdW-DF2 gave the structures and the adsorbates' harmonic vibrations. r²SCAN+rVV10, optB88-vdW and RPBE are single points on those. optB88-vdW is close kin to rev-vdW-DF2, so their agreement shows little. RPBE has no dispersion, and can leave a molecule unbound on those structures, which acts as a false barrier to its landing, so its kinetics means little for bulky precursors.", "network": "The steps were listed by rule: the loss of each ligand, the scissions of small fragments, chosen transfers of H and of ligands, and the ways to volatile products. A step outside that list may be faster. A metal complex or silane that any of our cycles doses is taken only in the pose in which it lands, even where a step makes it on the face. Some have a form that is lower by 0.2 to about 2 eV, so such a step can be far too slow. A larger ligand breaks down only by the one or two routes that a rough search with the learned potential PET-MAD found easiest, and takes H in one order. That choice matters: for one Ru precursor, adding other cycles' carbon fragments cut the growth 7 to 600 times, and the precursor's own deposition thousands of times. The co-reactant by itself runs on all this cycle's steps, which depend on the precursor's ligands, so its own deposit, and whether growth counts as self-limited, can differ greatly between cycles on one face.", "rates": "Harmonic transition-state theory, on the adsorbates' own modes less a saddle's lowest, with those under 50 cm⁻¹ raised to that, and ideal gases with their full entropy. There's no tunnelling, and equivalent paths count once. Diffusion and a molecule's landing in its adsorbed state are assumed to have no barrier. An atom joins or leaves a solid, with no barrier, as a bare adatom. On a flat face a lone one usually lies well above the solid, so the last ligand may leave more easily at a real step or island. A metal atom can also do so with one of the face's O, as at a kink, and in a further run with one halogen. Either can give etching, which may or may not be real. Where DFT's layers of a compound film's own elements, or of Al or Zn, gather into islands, atoms also pass straight between those and the solids, which can speed etching as well as growth, though a step's values are a lone adatom's. Other atoms first have to leave theirs.", "simulation": "Our own mean-field rate equations, with 15 sites a nm² and nothing fitted to measurements, ran from the clean face for up to 100 cycles. Residues can go on building up for thousands, so even a growth that isn't marked as still changing may later fall, or stop. By-products never return, one with a metal, Si or B but no C or H leaves no faster than its vapour pressure in that functional allows (where it isn't also a reactant, and the calculated solids and 100 Pa of O2 can make it up; RPBE's is often many powers of ten above the others', and can give false etching), and the face keeps its structure. In a cycle, residues stay on top and block the face, and a solid that their chemical potentials favour is only noted. The precursor was also run by itself, on the steps that all its cycles on this face share, and once more with its metal's carbides, nitrides, oxides and phosphides free to grow and one atomic layer of the film within reach. Any carbon of its own can also become graphite, with no barrier, in a third such run, and in no other. In those three its own O, and its N except on a nitride, are crowded as its other fragments are. No other solid has a surface of its own, so the model can miss the growth of an oxide that ends a real window. The cycles ended sooner only where they repeated exactly, or were very slow to integrate. Any others are marked as still changing if their deposit varied by over 5% plus 0.005 atoms a nm² in the last 30, unless they swing. A swing's mean can depend on the time steps. The metal and each calculated compound of the film's two elements can grow, with no barrier to nucleation or to mixing, though a bare metal atom reaches a compound only through its pure solid, and one atomic layer of the earlier film can react in each cycle, or in the whole of a reactant's run by itself. Many windows rest on that depth. Bare foreign adatoms that are under 1e-20 a site name no solid, unless the face also holds islands of them, or bare carbon chains.", "crowding": "A fragment's binding weakens as in DFT's layers of it, or of one with the same two or more atoms other than H, and steeply beyond the densest, which a small cell can make too sharp for a large ligand. Any other, and NH3, is raised by the layer's spreading pressure times its van der Waals footprint, and if it's volatile by at most its binding. Any attraction in DFT's layers is left out, unless single atoms gather into islands. A gas with a calculated vapour pressure counts as volatile above 1e-4 Pa, a sharp switch that can itself start or stop the growth. Only this cycle's own layers lend their curves, so another cycle on this face may crowd the same fragment differently. A molecule that may lie on top of the layer takes almost no room, so one that evaporates slowly can pile up past a layer. A metal complex's saddle is raised as its reactants are, and any other by the mean of its two sides. There are no hydrogen bonds between unlike species, so NH3 and H2O are hindered too much. In 5678 of our rev-vdW-DF2 calculations of a fragment or a saddle in a layer of another, made after this rule was chosen, the mean rise was 0.52 eV, and 0.80 eV by this rule, whose mean error was 0.50 eV (77% of the rises' mean size). 40% of those layers were of O, CO, Cl or F, and 75% on pure metals. A full layer can jam, since a step's products need their whole size in it, which can give a false lack of growth. Growth can be very sensitive to those sizes: making one residue 7% smaller cut one cycle's a hundredfold, and giving fragments that differ only in H their own sizes, in place of one, moved some onsets by over 200 K, in several functionals alike. The model also assumes that H crowds only H, that bare metal atoms crowd only each other, that a co-reactant's own O, N, halogen, Si, B, Al or Zn species crowd only each other (but for O beside a halide or oxide precursor), and that all the rest crowd each other. In DFT's layers those groups do crowd each other. The assumption stands in for a real layer's defects and for reactions on top of it, so the groups' amounts can add up to more than a real face holds. One further run has a single group. Where a layer was calculated in two cells, and its lone fragment binds more strongly in the wider one than in the narrower, that gain is left out, as is any smaller repulsion."}, "checks_against_measurements": ["This model missed our pass mark against published processes (70% of each outcome right, and temperatures within 50 K, better than guessing their median and 75% in order). So did an earlier version, whose cases guided its changes. It ran at its own doses, on flat faces, and is fitted to no case, but wasn't built blind to any. Growth counted, self-limited or not, at any temperature that the paper tried, unless one foreign solid stayed favoured. The figures are rev-vdW-DF2's. Its new cases are too few for a pass. Of 6 processes that grew the metal, it grew it in 3, but all of those are just old cases with one more dose. In 6 that grew an oxide or a nitride, it grew no metal, but nothing else either. For 7 precursors, its temperatures of decomposition were a mean 219 K from the published ones (42% of the absolute temperature; +162 K with its sign), or 120 K (23%; +40 K) if their carbon can become graphite, against 85 K for guessing their median. Many of the published ones are only upper bounds, and one is disputed. On the old cases, which are no test of the changes, it grew the metal in 19 of the 24 that did (RPBE in 4, and rev-vdW-DF2 in 2 if every adsorbate crowds every other), and wrongly in 3 of the 11 that didn't. It was off by 78 K (16%; +58 K) in 18 lowest reported temperatures of growth, against 47 K for guessing, and by 267 K (50%; +255 K) in 8 of decomposition, or 126 K (24%; +37 K) with graphite, against 86 K. Temperatures outside 50 to 650 °C count as those ends, and without graphite 9 of the 15 precursors didn't decompose below 650 °C. Most of the processes that grew the metal burn the ligands of Ru, Rh or Ir, and none confirms the model's growth from a chloride, or of a silicide or an aluminide.", "The model also missed our pass mark on published processes for Co, Cu, Ni, Pt, W and four nitrides, with no silicide or aluminide among them. They were listed beforehand, but the model was then changed after runs on closely related cycles, and a few weren't calculated. In rev-vdW-DF2 it grew the metal in 13 of 15 that did (7 if every adsorbate crowds every other, and 4 in RPBE), though two of those were only a Cu precursor's own decomposition. The count stayed at 13 until more of nitrogen's steps were added, which made it 14, but that came after these results had been seen, so the gain is no test. It grew the metal in just 2 of 12 more that had been set aside as poorer tests. It grew a conducting nitride in 2 of 10 that did, and only from 450 °C. Of 28 that gave an oxide, another nitride or nothing, it wrongly grew the conductor in 11 (4 with that crowding), and nothing in 14. With O₂ or O₃ as the only co-reactant, all 12 processes of Co, Cu, Ni and W really gave oxides, but it gave the metal in 7. It was off by a mean 122 K (23% of the absolute temperature; +89 K with its sign) in 11 lowest reported temperatures of growth, most of all on the nitrides, against 79 K for guessing their median. In 11 temperatures of decomposition, many only bounds and none on Cu or Ni, it was off by 264 K (51%; +264 K), or 135 K (26%; +84 K) with graphite, against 66 K. Those figures count as 650 °C the 2 that didn't grow below that, and the 7 that didn't decompose (1 with graphite).", "Against the tabulated enthalpies of 26 whole reactions of 12 precursors (halides, carbonyls and RuO₄), for each molecule of precursor, the mean absolute error was 1.57 eV (47% of the mean size) in rev-vdW-DF2, 1.59 (47%) in r²SCAN+rVV10, 1.94 (57%) in optB88-vdW and 1.76 (52%) in RPBE. Every one was too far uphill in every method, so the methods' spread doesn't show this error. VASP repeated three of them in all but RPBE, and was a further 0.05 to 0.36 eV uphill (2% to 13% of the error). In rev-vdW-DF2, 93 differences between them of over 0.3 eV (5.1 on average) were 15% off, and 95% had the right sign. So rev-vdW-DF2 missed our pass mark (0.5 eV and 15%). For 3 that burn two precursors' ligands, the mean absolute error was 5.53 eV (8.9% of the mean size) in rev-vdW-DF2, 4.46 (7.1%) in r²SCAN+rVV10, 5.67 (9.1%) in optB88-vdW and 4.88 (7.8%) in RPBE. So rev-vdW-DF2 missed our pass mark (the same).", "Against 15 barriers of small molecules on Ru, Rh, Ir and NiAl, derived from measurements (three are those of functionals that match molecular beams, one of them RPBE), the mean absolute error was 0.41 eV (46% of the mean size) in rev-vdW-DF2, 0.50 (55%) in r²SCAN+rVV10, 0.35 (39%) in optB88-vdW and 0.16 (18%) in RPBE. On average rev-vdW-DF2 put the 7 from the gas 0.56 eV (77%) too low, the 5 splittings on the surface 0.29 eV (31%) too low and the 3 recombinations 0.28 eV (22%) too high. In rev-vdW-DF2, 29 differences between them of over 0.2 eV (0.87 on average) were 58% off, and 86% had the right sign. So rev-vdW-DF2 missed our pass mark (0.2 eV and 25%, with differences under 50% off and 85% right in sign). RPBE met it. Trends between faces are barely tested. No measured case had a halogen, a precursor or a large ligand, or was on Mo or a silicide.", "Against 9 binding energies of H, O and small molecules on Ru, Rh and Ir, derived from measurements, the mean absolute error was 0.33 eV (29% of the mean size) in rev-vdW-DF2, 0.49 (43%) in r²SCAN+rVV10, 0.33 (29%) in optB88-vdW and 0.29 (25%) in RPBE. In rev-vdW-DF2, all of them were too strong. RPBE's error is mostly that of NH₃ and two alkanes, which it binds too weakly or not at all. In rev-vdW-DF2, 7 differences between them of over 0.2 eV (0.61 on average) were 25% off, and 100% had the right sign. So rev-vdW-DF2 missed our pass mark (0.2 eV and 25%, with differences under 50% off and 85% right in sign). Trends between faces are barely tested. No measured case had a halogen, a precursor or a large ligand, or was on Mo or a compound."], "this_network": {"fragments": 86, "steps": {"with a saddle": 112, "with no saddle on their lowest proposed path": 2, "with an estimated top": 3, "dropped, since a fragment of theirs falls apart by itself": 1}, "layers": 17}, "how_steps_are_given": "Each functional's list is the reaction energy and the barrier (electronic, in eV), and log10 of the rate constant per second at 200, 300 and 400 °C. All are for the bare face, and count from reactants that lie apart, so crowding changes them. A rate is the constant times each reactant's coverage, and a landing's is for one site at its dose's pressure. The bonds and the prefactor are rev-vdW-DF2's, and the prefactor goes with the electronic barrier at 300 °C. The lists of fastest steps rank only scissions, chosen transfers and desorption, and not additions or most other reverse steps, which may be faster.", "cycle": {"simulation": "rev-vdW-DF2's at 400 °C", "outcome": "no growth of CuAl, with solid C favoured; the co-reactant by itself, from the clean face, goes on depositing its own metal", "route": "A closed route for one unit of film, which doesn't run at any useful rate. It's pieced together from the commonest steps in any of that simulation's cycles, with a preference for taking up a co-reactant and for ordinary by-products.", "net": {"reaction": "Cu(hfac)(vtms)(g) + 2 Al(C2H5)3(g) → CuAl(s) + Al(C2H5)2(hfac)(g) + vtms(g) + 2 C2H4(g) + 2 C2H6(g)", "electronic energy, and free energy at 200, 300 and 400 °C with each gas at 1 bar, in eV": {"rev-vdW-DF2": [-2.18, -4.04, -4.41, -4.76], "r²SCAN+rVV10": [-2.23, -4.09, -4.46, -4.81], "optB88-vdW": [-2.07, -3.93, -4.3, -4.65], "RPBE": [-2.31, -4.17, -4.53, -4.89]}, "agreement": "The functionals agree on the sign at 300 °C, where they differ by up to 0.23 eV, or 5% of its mean size.", "by_other_methods": {"about": "Enthalpy at 298 K, partly from measurement. The gases and the solid's free atoms are in each method, in Gaussians, with rev-vdW-DF2's vibrations. The atoms condense by their elements' measured enthalpies of sublimation (CRC Handbook, 2000), and a compound forms from its elements in rev-vdW-DF2. It has no spin–orbit coupling, whose lowering of a heavy atom would put deposition further downhill. No rate or simulation uses it. Against the tabulated enthalpies of 12 reductions of gaseous halides and oxides by H₂, the mean absolute error was 0.46 eV (20% of the mean size) in ωB97M-V, 0.55 (23%) in ωB97M(2) and 0.35 (15%) in CCSD(T). So ωB97M-V missed our pass mark (0.5 eV and 15%). On the 26 reactions by which the slabs' methods were checked, the mean absolute error was 0.72 eV (21% of the mean size) in ωB97M-V, 0.85 (25%) in ωB97M(2) and 0.32 (9.4%) in CCSD(T). On the 3 that burn ligands, the mean absolute error was 1.68 eV (2.7% of the mean size) in ωB97M-V, 1.68 (2.7%) in ωB97M(2) and 0.32 (2.1%) in CCSD(T) (on the 1 that gave a value). No scored case had Rh or Ir.", "enthalpy_at_25_°C_eV": {"CCSD(T)": -1.97, "ωB97M-V": -2.19, "ωB97M(2)": -1.83}}}, "doses": [{"dose": "Cu(hfac)(vtms)", "sum": "Cu(hfac)(vtms)(g) + 2 Al* → CuAl(s) + Al(hfac)* + vtms(g)", "steps": [{"step": "Cu(hfac)(vtms)(g) → Cu(hfac)(vtms)*", "rev-vdW-DF2": [-3.68, 0.0, 3.6, 3.6, 3.5], "r²SCAN+rVV10": [-3.98, 0.0, 3.6, 3.6, 3.5], "optB88-vdW": [-4.07, 0.0, 3.6, 3.6, 3.5], "RPBE": [-1.26, 0.0, 3.6, 3.6, 3.5]}, {"step": "Cu(hfac)(vtms)* → Cu(vtms)* + hfac*, with no saddle by assumption", "note": "Many starts of Cu(hfac)(vtms)* fell apart as they relaxed on the learned potential PET-MAD, so the simulation lets it split and rejoin with no saddle, beside any path that has one. DFT didn't test that.", "reaction_energy_eV": {"rev-vdW-DF2": -0.39, "r²SCAN+rVV10": -0.29, "optB88-vdW": -0.34, "RPBE": -0.62}}, {"step": "Al* + hfac* → Al(hfac)*", "rev-vdW-DF2": [-0.4, 2.2, 4.1, 5.4], "r²SCAN+rVV10": [-0.58, 1.03, 2.1, 4.0, 5.3], "optB88-vdW": [-0.32, 1.1, 1.4, 3.4, 4.8], "RPBE": [-0.17, 1.23, 0.0, 2.2, 3.8], "bonds_at_the_saddle": "Al–O 3.64 Å", "log10_prefactor": 13.1}, {"step": "Cu(vtms)* → Cu* + vtms*", "note": "Its top is the highest of several saddles.", "rev-vdW-DF2": [-0.12, 0.42, 7.9, 8.6, 9.2], "r²SCAN+rVV10": [0.25, 0.52, 6.8, 7.8, 8.4], "optB88-vdW": [-0.27, 0.36, 8.5, 9.1, 9.6], "RPBE": [-0.1, 0.52, 6.8, 7.7, 8.4], "bonds_at_the_saddle": "Cu–C 2.12 Å", "log10_prefactor": 12.3}, {"step": "vtms* → vtms(g)", "rev-vdW-DF2": [1.67, 1.67, 0.7, 3.7, 5.8], "r²SCAN+rVV10": [1.67, 1.67, 0.7, 3.7, 5.8], "optB88-vdW": [1.82, 1.82, -0.9, 2.4, 4.7], "RPBE": [0.66, 0.66, 11.4, 12.5, 13.1], "log10_prefactor": 18.4}, {"step": "Cu* → Cu(s)", "reaction_energy_eV": {"rev-vdW-DF2": -0.56, "r²SCAN+rVV10": -0.84, "optB88-vdW": -0.5, "RPBE": -0.47}}, {"step": "Cu(s) + Al* → CuAl(s)", "reaction_energy_eV": {"rev-vdW-DF2": -0.6, "r²SCAN+rVV10": -0.85, "optB88-vdW": -0.48, "RPBE": -0.65}}]}, {"dose": "Al(C2H5)3", "sum": "Al(hfac)* + 2 Al(C2H5)3(g) → Al(C2H5)2(hfac)(g) + 2 Al* + 2 C2H4(g) + 2 C2H6(g)", "steps": [{"step": "Al(C2H5)3(g) → Al(C2H5)3*", "times": "2", "rev-vdW-DF2": [-1.5, 0.0, 4.9, 4.8, 4.8], "r²SCAN+rVV10": [-1.74, 0.0, 4.9, 4.8, 4.8], "optB88-vdW": [-1.55, 0.0, 4.9, 4.8, 4.8], "RPBE": [-0.22, 0.0, 1.0, 0.8, 0.6]}, {"step": "Al(C2H5)3* → Al(C2H5)2* + C2H5*", "times": "2", "rev-vdW-DF2": [-0.4, 0.02, 11.9, 11.9, 12.0], "r²SCAN+rVV10": [-0.27, 0.05, 11.6, 11.7, 11.8], "optB88-vdW": [-0.42, 0.02, 11.9, 12.0, 12.0], "RPBE": [-0.47, 0.0, 12.3, 12.3, 12.3], "bonds_at_the_saddle": "Al–C 2.71 Å", "log10_prefactor": 12.2}, {"step": "Al(C2H5)2* → Al(C2H5)* + C2H5*", "times": "2", "rev-vdW-DF2": [-0.25, 0.32, 9.6, 10.2, 10.6], "r²SCAN+rVV10": [-0.01, 0.45, 8.2, 9.1, 9.6], "optB88-vdW": [-0.35, 0.26, 10.2, 10.7, 11.0], "RPBE": [-0.43, 0.31, 9.7, 10.3, 10.7], "bonds_at_the_saddle": "Al–C 3.46 Å", "log10_prefactor": 13.0}, {"step": "Al(hfac)* + C2H5* → Al(C2H5)(hfac)*", "rev-vdW-DF2": [-0.56, 1.4, 3.3, 4.6], "r²SCAN+rVV10": [-0.78, 0.89, 2.8, 4.5, 5.6], "optB88-vdW": [-0.57, 1.05, 1.2, 3.1, 4.4], "RPBE": [-0.66, 1.06, 1.0, 2.9, 4.3], "bonds_at_the_saddle": "Al–C 2.26 Å", "log10_prefactor": 12.3}, {"step": "Al(C2H5)(hfac)* + C2H5* → Al(C2H5)2(hfac)*", "rev-vdW-DF2": [0.71, 1.24, -1.7, 0.6, 2.2], "r²SCAN+rVV10": [0.69, 1.13, -0.5, 1.6, 3.1], "optB88-vdW": [0.7, 1.31, -2.4, 0.0, 1.7], "RPBE": [0.82, 1.55, -5.0, -2.1, -0.1], "bonds_at_the_saddle": "Al–C 2.15 Å", "log10_prefactor": 11.5}, {"step": "Al(C2H5)2(hfac)* → Al(C2H5)2(hfac)(g)", "rev-vdW-DF2": [2.87, 2.87, -10.0, -4.7, -1.1], "r²SCAN+rVV10": [3.13, 3.13, -12.7, -7.0, -3.0], "optB88-vdW": [3.16, 3.16, -13.1, -7.3, -3.3], "RPBE": [0.69, 0.69, 13.0, 13.1, 13.1], "log10_prefactor": 20.5}, {"step": "C2H5* → C2H4* + H*", "times": "2", "rev-vdW-DF2": [0.14, 1.32, -0.4, 1.8, 3.3], "r²SCAN+rVV10": [0.28, 1.39, -1.2, 1.1, 2.7], "optB88-vdW": [0.04, 1.36, -0.9, 1.4, 3.0], "RPBE": [0.29, 1.49, -2.2, 0.2, 2.0], "bonds_at_the_saddle": "C–H 1.64 Å", "log10_prefactor": 13.3}, {"step": "Al(C2H5)* + H* → Al* + C2H6*", "times": "2", "rev-vdW-DF2": [-0.15, 1.24, -0.5, 1.8, 3.4], "r²SCAN+rVV10": [-0.19, 1.14, 0.6, 2.7, 4.2], "optB88-vdW": [-0.08, 1.38, -1.9, 0.6, 2.4], "RPBE": [-0.15, 1.34, -1.5, 1.0, 2.7], "bonds_at_the_saddle": "Al–C 2.26 Å, C–H 1.53 Å", "log10_prefactor": 12.8}, {"step": "C2H4* → C2H4(g)", "times": "2", "rev-vdW-DF2": [1.38, 1.38, 2.6, 5.0, 6.7], "r²SCAN+rVV10": [1.38, 1.38, 2.6, 5.1, 6.8], "optB88-vdW": [1.48, 1.48, 1.5, 4.2, 6.0], "RPBE": [0.81, 0.81, 8.6, 10.0, 11.0], "log10_prefactor": 17.2}, {"step": "C2H6* → C2H6(g)", "times": "2", "rev-vdW-DF2": [0.22, 0.22, 11.7, 11.9, 12.1], "r²SCAN+rVV10": [0.24, 0.24, 11.5, 11.8, 12.0], "optB88-vdW": [0.28, 0.28, 11.1, 11.5, 11.7], "RPBE": [-0.11, 0.0, 13.0, 13.1, 13.1], "log10_prefactor": 13.9}]}]}, "competing_reactions": {"fastest_steps_of_each_reactant_and_ligand": {"Cu(hfac)(vtms)*": [{"step": "Cu(hfac)(vtms)* → Cu(vtms)* + hfac*, with no saddle by assumption", "values": "as above"}, {"step": "Cu(hfac)(vtms)* → Cu(vtms)* + hfac*", "rev-vdW-DF2": [-0.39, 0.3, 9.3, 9.9, 10.3], "r²SCAN+rVV10": [-0.29, 0.47, 7.6, 8.4, 9.1], "optB88-vdW": [-0.34, 0.26, 9.8, 10.3, 10.6], "RPBE": [-0.62, 0.04, 12.2, 12.2, 12.3], "bonds_at_the_saddle": "Cu–O 3.20 Å", "log10_prefactor": 12.6}, {"step": "Cu(hfac)(vtms)* → Cu(hfac)* + vtms*", "note": "Its top isn't a converged saddle, but is held where a learned potential's was.", "rev-vdW-DF2": [-0.63, 0.61, 6.9, 8.0, 8.8], "r²SCAN+rVV10": [-0.49, 0.68, 6.2, 7.5, 8.3], "optB88-vdW": [-0.65, 0.6, 7.0, 8.1, 8.9], "RPBE": [-0.73, 0.27, 10.6, 11.1, 11.4], "log10_prefactor": 13.4}, {"step": "Cu(hfac)(vtms)* → Cu(hfac)(vtms)(g)", "rev-vdW-DF2": [3.68, 3.68, -19.8, -13.0, -8.3], "r²SCAN+rVV10": [3.98, 3.98, -23.0, -15.7, -10.6], "optB88-vdW": [4.07, 4.07, -24.0, -16.5, -11.2], "RPBE": [1.26, 1.26, 6.0, 8.3, 9.8], "log10_prefactor": 19.3}], "Al(C2H5)3*": [{"step": "Al(C2H5)3* → Al(C2H5)2* + C2H5*", "values": "as above"}, {"step": "Al(C2H5)3* → Al(C2H5)3(g)", "rev-vdW-DF2": [1.5, 1.5, 3.3, 5.9, 7.7], "r²SCAN+rVV10": [1.74, 1.74, 0.7, 3.8, 5.9], "optB88-vdW": [1.55, 1.55, 2.7, 5.4, 7.3], "RPBE": [0.22, 0.22, 13.0, 13.1, 13.1], "log10_prefactor": 19.1}], "vtms*": [{"step": "vtms* → vtms(g)", "values": "as above"}, {"step": "vtms* → Si(CH3)2(CHCH2)* + CH3*", "rev-vdW-DF2": [-0.17, 1.59, -3.9, -1.0, 1.0], "r²SCAN+rVV10": [-0.08, 1.64, -4.5, -1.5, 0.6], "optB88-vdW": [-0.22, 1.62, -4.2, -1.3, 0.8], "RPBE": [-0.03, 1.78, -5.9, -2.7, -0.4], "bonds_at_the_saddle": "Si–C 2.61 Å", "log10_prefactor": 12.9}, {"step": "vtms* → Si(CH3)3* + CH2CH*", "rev-vdW-DF2": [0.68, 1.68, -4.9, -1.7, 0.5], "r²SCAN+rVV10": [0.9, 1.77, -5.8, -2.5, -0.2], "optB88-vdW": [0.61, 1.71, -5.1, -2.0, 0.3], "RPBE": [0.73, 1.75, -5.6, -2.4, -0.1], "bonds_at_the_saddle": "C–Si 2.69 Å", "log10_prefactor": 13.0}], "hfac*": [{"step": "hfac* → CF2C(O)CHC(CF3)O* + F*", "rev-vdW-DF2": [-1.87, 0.01, 12.6, 12.6, 12.6], "r²SCAN+rVV10": [-1.89, 0.0, 12.9, 12.8, 12.8], "optB88-vdW": [-1.96, 0.0, 12.7, 12.7, 12.7], "RPBE": [-2.03, 0.06, 12.0, 12.1, 12.1], "bonds_at_the_saddle": "C–F 1.57 Å", "log10_prefactor": 12.6}, {"step": "hfac* → CF3C(O)CC(CF3)O* + H*", "rev-vdW-DF2": [0.68, 1.77, -3.5, -0.4, 1.7], "r²SCAN+rVV10": [0.75, 1.81, -3.9, -0.8, 1.4], "optB88-vdW": [0.67, 1.91, -4.9, -1.7, 0.6], "RPBE": [0.55, 1.67, -2.4, 0.5, 2.5], "bonds_at_the_saddle": "C–H 1.56 Å", "log10_prefactor": 15.1}], "C2H5*": [{"step": "C2H5* → C2H4* + H*", "values": "as above"}, {"step": "C2H5* → CH3CH* + H*", "rev-vdW-DF2": [0.54, 1.71, -4.1, -1.2, 0.8], "r²SCAN+rVV10": [0.73, 1.84, -5.5, -2.4, -0.1], "optB88-vdW": [0.44, 1.75, -4.5, -1.5, 0.6], "RPBE": [0.64, 1.8, -5.0, -1.9, 0.2], "bonds_at_the_saddle": "C–H 1.65 Å", "log10_prefactor": 13.8}, {"step": "C2H5* → CH2* + CH3*", "rev-vdW-DF2": [0.05, 2.33, -11.1, -6.8, -3.9], "r²SCAN+rVV10": [0.14, 2.35, -11.4, -7.1, -4.1], "optB88-vdW": [-0.07, 2.36, -11.5, -7.2, -4.1], "RPBE": [0.08, 2.41, -12.0, -7.6, -4.5], "bonds_at_the_saddle": "C–C 2.25 Å", "log10_prefactor": 13.6}]}, "the_precursor_alone": {"about": "One dose and purge of the precursor on the clean face at 400 °C, in rev-vdW-DF2's simulation.", "gases_given_off_less_taken_up_per_nm2": {"Cu(hfac)(vtms)(g)": -1.0, "vtms(g)": 1.0}, "left_on_each_nm2": {"F*": 6.1, "O*": 1.0, "CCCHC(C)O*": 1.0, "Al*": 0.78, "Cu*": 0.3}, "one_of_its_routes": "4/5 CuAl(s) + Cu(hfac)(vtms)(g) → 1/5 Cu9Al4(s) + vtms(g) + CCCHC(C)O* + 6 F* + O*", "steps": [{"step": "Cu(hfac)(vtms)(g) → Cu(hfac)(vtms)*", "values": "as above"}, {"step": "Cu(hfac)(vtms)* → Cu(vtms)* + hfac*, with no saddle by assumption", "values": "as above"}, {"step": "hfac* → CF2C(O)CHC(CF3)O* + F*", "values": "as above"}, {"step": "CF2C(O)CHC(CF3)O* → CF3C(O)CHC(CF)O* + F*", "note": "Its lowest proposed path had no saddle. Any further barrier is the height of a pose on that path over the lowest one.", "rev-vdW-DF2": [-1.8, 0.08, 12.2, 12.3, 12.4], "r²SCAN+rVV10": [-1.74, 0.1, 12.0, 12.1, 12.2], "optB88-vdW": [-1.96, 0.04, 12.5, 12.6, 12.6], "RPBE": [-1.72, 0.14, 11.5, 11.7, 11.9], "log10_prefactor": 13.0}, {"step": "CF3C(O)CHC(CF)O* → CF2C(O)CHC(CF)O* + F*", "rev-vdW-DF2": [-1.53, 0.24, 10.1, 10.5, 10.8], "r²SCAN+rVV10": [-1.55, 0.23, 10.2, 10.6, 10.9], "optB88-vdW": [-1.69, 0.21, 10.4, 10.7, 11.0], "RPBE": [-1.03, 0.4, 8.4, 9.2, 9.7], "bonds_at_the_saddle": "C–F 1.58 Å", "log10_prefactor": 12.6}, {"step": "CF2C(O)CHC(CF)O* → CC(O)CHC(CF2)O* + F*", "rev-vdW-DF2": [-2.48, 0.4, 8.9, 9.6, 10.2], "r²SCAN+rVV10": [-2.61, 0.4, 8.9, 9.6, 10.2], "optB88-vdW": [-2.48, 0.42, 8.6, 9.4, 10.0], "RPBE": [-2.77, 0.37, 9.2, 9.9, 10.4], "bonds_at_the_saddle": "C–F 1.72 Å", "log10_prefactor": 13.1}, {"step": "Cu(vtms)* → Cu* + vtms*", "values": "as above"}, {"step": "CC(O)CHC(CF2)O* → CC(O)CHC(CF)O* + F*", "rev-vdW-DF2": [-1.58, 0.18, 11.2, 11.5, 11.7], "r²SCAN+rVV10": [-1.69, 0.16, 11.5, 11.7, 11.9], "optB88-vdW": [-1.72, 0.12, 11.9, 12.1, 12.2], "RPBE": [-1.39, 0.28, 10.2, 10.7, 11.0], "bonds_at_the_saddle": "C–F 1.82 Å", "log10_prefactor": 13.1}, {"step": "vtms* → vtms(g)", "values": "as above"}, {"step": "CC(O)CHC(CF)O* → CC(O)CHC(C)O* + F*", "rev-vdW-DF2": [-2.13, 0.15, 12.2, 12.4, 12.6], "r²SCAN+rVV10": [-2.06, 0.29, 10.7, 11.2, 11.5], "optB88-vdW": [-2.17, 0.09, 12.8, 12.9, 13.0], "RPBE": [-2.11, 0.1, 12.8, 12.9, 13.0], "bonds_at_the_saddle": "C–F 1.93 Å", "log10_prefactor": 13.7}, {"step": "CC(O)CHC(C)O* → CCCHC(C)O* + O*", "rev-vdW-DF2": [-0.87, 0.96, 3.5, 5.2, 6.5], "r²SCAN+rVV10": [-0.66, 1.09, 2.1, 4.1, 5.5], "optB88-vdW": [-1.11, 0.77, 5.5, 6.9, 7.9], "RPBE": [-0.94, 0.9, 4.1, 5.8, 6.9], "bonds_at_the_saddle": "C–O 1.90 Å", "log10_prefactor": 13.7}, {"step": "Cu* → Cu(s)", "values": "as above"}, {"step": "9/5 CuAl(s) → 1/5 Cu9Al4(s) + Al*", "times": "4/9", "reaction_energy_eV": {"rev-vdW-DF2": 0.4, "r²SCAN+rVV10": 0.63, "optB88-vdW": 0.31, "RPBE": 0.45}}, {"step": "9/4 Cu(s) + Al* → 1/4 Cu9Al4(s)", "times": "4/9", "reaction_energy_eV": {"rev-vdW-DF2": -0.84, "r²SCAN+rVV10": -1.13, "optB88-vdW": -0.69, "RPBE": -0.91}}]}, "by_thermodynamics": {"about": "Each reactant's most favourable overall reaction by itself or with the film, whatever its rate, among the calculated solids and this network's gases, by rev-vdW-DF2's free energy at 300 °C.", "Cu(hfac)(vtms)": {"reaction": "103/5 CuAl(s) + Cu(hfac)(vtms)(g) → 12/5 Cu9Al4(s) + 2/3 Al2O3(s) + 23/12 Al4C3(s) + 2 AlF3(s) + SiC(s) + 13/4 CH4(g)", "electronic energy, and free energy at 200, 300 and 400 °C with each gas at 1 bar, in eV": {"rev-vdW-DF2": [-25.85, -26.43, -26.47, -26.54], "r²SCAN+rVV10": [-28.18, -28.76, -28.81, -28.87], "optB88-vdW": [-27.76, -28.33, -28.38, -28.45], "RPBE": [-21.01, -21.59, -21.64, -21.7]}, "agreement": "The functionals agree on the sign at 300 °C, where they differ by up to 7.17 eV, or 27% of its mean size."}, "Al(C2H5)3": {"reaction": "18/5 CuAl(s) + Al(C2H5)3(g) → 2/5 Cu9Al4(s) + 3/4 Al4C3(s) + 15/4 CH4(g)", "electronic energy, and free energy at 200, 300 and 400 °C with each gas at 1 bar, in eV": {"rev-vdW-DF2": [-2.62, -4.14, -4.41, -4.67], "r²SCAN+rVV10": [-2.96, -4.48, -4.74, -5.01], "optB88-vdW": [-2.78, -4.3, -4.57, -4.83], "RPBE": [-2.06, -3.58, -3.85, -4.11]}, "agreement": "The functionals agree on the sign at 300 °C, where they differ by up to 0.89 eV, or 20% of its mean size."}}, "decomposition_in_the_gas": {"method": "Single points in Gaussian bases in our DFT code, on PBE0-D3(BJ) structures, for the single steps that a search with the learned potential OrbMol-v2 found likeliest. Saddles have transition-state theory's rates, and bonds that break without one a ceiling, from rejoining at every collision. The rates are for 10 Pa of the vapour in 100 Pa of N2, and are forward ones alone, so less is lost where the products rejoin. Surfaces, chains and routes of several steps aren't counted, and can be far faster. Against 5 measured rates of silanes' and aluminium alkyls' eliminations at high pressure, the rates were off by a mean factor of 18.1 in ωB97M-V, 19.8 in PBE0-D3(BJ) and 86.0 in r²SCAN-D4. As free-energy barriers, in ωB97M-V, 8 differences between them of over 0.2 eV (0.68 on average) were 29% off, and 100% had the right sign. So ωB97M-V missed our pass mark (tenfold, with differences under 50% off and 85% right in sign). No transition metal's rate was checked, nor the slowing at low pressure. These rates aren't in the simulation.", "Cu(hfac)(vtms)": {"fastest_at_400_°C": "Cu(hfac)(vtms) → Cu(hfac) + vtms", "log10 of a ceiling on the calculated channels' forward rate per second at 200, 300 and 400 °C": {"ωB97M-V": [1.1, 4.4, 6.4], "PBE0-D3(BJ)": [-0.4, 3.1, 5.6], "r²SCAN-D4": [-4.1, 0.1, 3.0], "ωB97M(2)": [-2.0, 1.8, 4.5], "CCSD(T)": [-1.2, 2.4, 5.0]}}, "Al(C2H5)3": {"fastest_at_400_°C": "Al(C2H5)3 → AlH(C2H5)2 + C2H4", "log10 of the calculated channels' forward rate per second at 200, 300 and 400 °C": {"ωB97M-V": [-1.5, 1.0, 2.8], "PBE0-D3(BJ)": [-0.8, 1.6, 3.3], "r²SCAN-D4": [0.5, 2.6, 4.2], "ωB97M(2)": [-2.0, 0.6, 2.4], "CCSD(T)": [-1.8, 0.8, 2.6]}}}}, "simulated_growth": {"about": "Simulated every 25 °C. Growth is the metal's atoms a nm² in the last cycle, and counts from 0.15. It's unlimited, as in chemical vapour deposition, if it's over 30 or if a dose of the precursor by itself still deposits over a quarter as much after 200 to 1,900 s of it, on the shared steps, which lack any traps or routes that this cycle's add. That deposit may then still be changing, by tenfold or more. What one reactant deposits otherwise is named at about that share, and etching is a net loss of the metal. Such rates assume an endless supply of gas. Self-limited growth needn't be saturated, since the cycle may clear the residues that stop a reactant by itself. A window is where growth is self-limited, the metal's share of the deposit is within 9 at.% of the film's, the precursor doesn't go on depositing with its residues, and no foreign solid is named. One is named only if it's favoured at the end of every dose (in unlimited growth, of the precursor's), among the elements and the incomplete set of compounds, nearly all binary, that were calculated. The face also has to hold over one atom a nm² of each of its foreign elements, even if only in whole ligands, so a solid may be favoured within a window too. Of several, the one that gains most for each of its atoms is named, though another may be more stable. All four functionals put every checked deposition from a halide, a carbonyl or RuO4 too far uphill, by about half of its enthalpy's mean size, so a lack of growth, or etching, may be false even where they agree.", "doubt": "As the precursor lands, a ligand already lets go of much of its hold on the metal, so its binding includes that, and its first barriers aren't those of the whole molecule. Whether a search finds such a form is partly chance, and can make similar precursors' binding differ by over 2 eV. The precursor's carbon has no sink in the model's main runs, so any that stays shuts the face, and limits the growth by assumption. A lack of deposition by the precursor alone, or a window's upper end, is therefore no sign that it's stable. In the other limit, if its carbon can also become graphite with no barrier, which may be too easy, the precursor alone still stops up to 650 °C in rev-vdW-DF2. Other residues, or fragments that don't reach bare C, can still shut the face, so that is no sign of stability either. Near or below the simulated amounts of F*, DFT's layers rebuild the face or react, so their saturation is unsure, and a real face may go on reacting.", "rev-vdW-DF2": {"outcomes": {"50 to 125 °C": "no growth of CuAl, with solid Al2O3 favoured", "150 to 350 °C": "no growth of CuAl, with solid Al2O3 favoured; the co-reactant by itself, from the clean face, goes on depositing its own metal", "375 to 450 °C": "no growth of CuAl, with solid C favoured; the co-reactant by itself, from the clean face, goes on depositing its own metal", "475 to 550 °C": "the cycles deposit an excess of the co-reactant's metal, with solid Al2O3 favoured; the co-reactant by itself, from the clean face, goes on depositing its own metal", "575 to 600 °C": "the cycles deposit an excess of the co-reactant's metal, off the film's composition, with solid Al2O3 favoured; the co-reactant by itself, from the clean face, goes on depositing its own metal", "625 to 650 °C": "the cycles deposit an excess of the co-reactant's metal, off the film's composition, with solid C favoured; the co-reactant by itself, from the clean face, goes on depositing its own metal"}, "°C": [100, 150, 200, 250, 300, 350, 400], "Cu in a cycle": [0, 0, 0, 0, 0, 0, 0.013], "Al in a cycle": [0, 0, 0, 0, 0, 0.0093, 0.2], "Cu from the precursor alone, with no sink for its carbon": [0, 0, 0, 0, 0, 0, 0], "Cu from the precursor alone, if its residues can form solids, and its carbon graphite, with no barrier": [0, 0, 0, 0, 0, 0, 0], "atoms from Al(C2H5)3 alone, in one dose after a long exposure of the clean face": [0, 0.3, 6.9, 86, 800, 5200, 26000], "still_changing_in_the_last_cycle": "425 to 550 °C", "C left in broken ligands by its first dose": [6.2, 5.8, 5.7, 5.6, 5.4, 5.2, 5.1], "at_400_°C_where_the_cycles_give_no_growth": {"left_on_each_nm2": {"Al*": 8.4, "F*": 4.3, "O*": 2.3, "CCCCC*": 1.1}, "most_limiting_step": "The face is still slowly filling with C, F and O, of which the doses remove less than they bring."}}, "r²SCAN+rVV10": {"outcomes": {"50 to 150 °C": "no growth of CuAl, with solid Al2O3 favoured", "175 to 350 °C": "no growth of CuAl, with solid Al2O3 favoured; the co-reactant by itself, from the clean face, goes on depositing its own metal", "375 to 450 °C": "no growth of CuAl, with solid C favoured; the co-reactant by itself, from the clean face, goes on depositing its own metal", "475 °C": "the cycles deposit an excess of the co-reactant's metal, with solid C favoured; the co-reactant by itself, from the clean face, goes on depositing its own metal", "500 °C": "the cycles deposit an excess of the co-reactant's metal, with solid Al2O3 favoured; the co-reactant by itself, from the clean face, goes on depositing its own metal", "525 °C": "no growth of CuAl, with solid Al2O3 favoured; the co-reactant by itself, from the clean face, goes on depositing its own metal", "550 to 575 °C": "the cycles deposit an excess of the co-reactant's metal, with solid Al2O3 favoured; the co-reactant by itself, from the clean face, goes on depositing its own metal", "600 °C": "the cycles deposit an excess of the co-reactant's metal, off the film's composition, with solid Al2O3 favoured; the co-reactant by itself, from the clean face, goes on depositing its own metal", "625 to 650 °C": "the cycles deposit an excess of the co-reactant's metal, off the film's composition, with solid Al4C3 favoured; the co-reactant by itself, from the clean face, goes on depositing its own metal"}, "°C": [100, 150, 200, 250, 300, 350, 400], "Cu in a cycle": [0, 0, 0, 0, 0, 0, 0], "Al in a cycle": [0, 0, 0, 0, 0, 0, 0.01], "Cu from the precursor alone, with no sink for its carbon": [0, 0, 0, 0, 0, 0, 0], "Cu from the precursor alone, if its residues can form solids, and its carbon graphite, with no barrier": [0, 0, 0, 0, 0, 0, 0], "atoms from Al(C2H5)3 alone, in one dose after a long exposure of the clean face": [0, 0.042, 1.4, 19, 190, 1400, 7600], "still_changing_in_the_last_cycle": "425 to 575 °C", "C left in broken ligands by its first dose": [6.0, 5.7, 5.7, 5.7, 5.6, 5.5, 5.3], "at_400_°C_where_the_cycles_give_no_growth": {"left_on_each_nm2": {"F*": 4.9, "O*": 2.4, "Al*": 2.2, "CCCCC*": 0.6}, "most_limiting_step": "The face is still slowly filling with C and O, of which the doses remove less than they bring."}}, "optB88-vdW": {"outcomes": {"50 to 150 °C": "no growth of CuAl, with solid Al2O3 favoured", "175 to 375 °C": "no growth of CuAl, with solid Al2O3 favoured; the co-reactant by itself, from the clean face, goes on depositing its own metal", "400 °C": "no growth of CuAl, with solid C favoured; the co-reactant by itself, from the clean face, goes on depositing its own metal", "425 °C": "no growth of CuAl, with solid Al2O3 favoured; the co-reactant by itself, from the clean face, goes on depositing its own metal", "450 °C": "no growth of CuAl, with solid C favoured; the co-reactant by itself, from the clean face, goes on depositing its own metal", "475 °C": "the cycles deposit an excess of the co-reactant's metal, off the film's composition, with solid C favoured; the co-reactant by itself, from the clean face, goes on depositing its own metal", "500 °C": "the cycles deposit an excess of the co-reactant's metal, with solid C favoured; the co-reactant by itself, from the clean face, goes on depositing its own metal", "525 to 600 °C": "the cycles deposit an excess of the co-reactant's metal, with solid Al2O3 favoured; the co-reactant by itself, from the clean face, goes on depositing its own metal", "625 °C": "the cycles deposit an excess of the co-reactant's metal, off the film's composition, with solid Al2O3 favoured; the co-reactant by itself, from the clean face, goes on depositing its own metal", "650 °C": "the cycles deposit an excess of the co-reactant's metal, off the film's composition, with solid C favoured; the co-reactant by itself, from the clean face, goes on depositing its own metal"}, "°C": [100, 150, 200, 250, 300, 350, 400], "Cu in a cycle": [0, 0, 0, 0, 0, 0, 0], "Al in a cycle": [0, 0, 0, 0, 0, 0, 0.0076], "Cu from the precursor alone, with no sink for its carbon": [0, 0, 0, 0, 0, 0, 0], "Cu from the precursor alone, if its residues can form solids, and its carbon graphite, with no barrier": [0, 0, 0, 0, 0, 0, 0.014], "atoms from Al(C2H5)3 alone, in one dose after a long exposure of the clean face": [0, 0.095, 2.9, 35, 340, 2400, 13000], "still_changing_in_the_last_cycle": "425 to 600 °C", "C left in broken ligands by its first dose": [6.3, 5.8, 5.5, 5.2, 5.1, 5.1, 5.0], "at_400_°C_where_the_cycles_give_no_growth": {"left_on_each_nm2": {"F*": 5.9, "O*": 2.0, "Al*": 2.0, "CCCCC*": 0.97}, "most_limiting_step": "None was confirmed. Making C2H5* → C2H4* + H* ten times faster both ways raises the growth a few cycles later from 0.0021 to 0.01, the most of 10 tried that pile up no residue, but that gain fades. Over the last 20 of 200 more cycles the mean growth is 0.00015 with that haste, and 0.00038 without. No other step was followed so long."}}, "RPBE": {"outcomes": {"50 to 200 °C": "no growth of CuAl, with solid Al2O3 favoured", "225 to 375 °C": "no growth of CuAl, with solid Al2O3 favoured; the co-reactant by itself, from the clean face, goes on depositing its own metal", "400 to 525 °C": "no growth of CuAl, with solid C favoured; the co-reactant by itself, from the clean face, goes on depositing its own metal", "550 °C": "the cycles deposit an excess of the co-reactant's metal, with solid C favoured; the co-reactant by itself, from the clean face, goes on depositing its own metal", "575 to 650 °C": "the cycles deposit an excess of the co-reactant's metal, with solid Al2O3 favoured; the co-reactant by itself, from the clean face, goes on depositing its own metal"}, "°C": [100, 150, 200, 250, 300, 350, 400], "Cu in a cycle": [0, 0, 0, 0, 0, 0, 0], "Al in a cycle": [0, 0, 0, 0, 0, 0, 0.0083], "Cu from the precursor alone, with no sink for its carbon": [0, 0, 0, 0, 0, 0, 0], "Cu from the precursor alone, if its residues can form solids, and its carbon graphite, with no barrier": [0, 0, 0, 0, 0, 0, 0], "atoms from Al(C2H5)3 alone, in one dose after a long exposure of the clean face": [0, 0, 0.043, 0.72, 5.8, 44, 76], "still_changing_in_the_last_cycle": "450 to 650 °C", "C left in broken ligands by its first dose": [3.8, 3.7, 3.7, 3.6, 3.6, 3.5, 3.4], "at_400_°C_where_the_cycles_give_no_growth": {"left_on_each_nm2": {"F*": 4.2, "O*": 1.6, "Al*": 1.5, "CCCCC*": 0.58}, "most_limiting_step": "None was confirmed. Making C2H5* → C2H4* + H* ten times faster both ways raises the growth a few cycles later from 0.0031 to 0.013, the most of 4 tried that pile up no residue, but that gain fades. Over the last 20 of 200 more cycles the mean growth is 0.0013 with that haste, and 0.0009 without. No other step was followed so long."}}, "rev-vdW-DF2, if every adsorbate crowds every other": {"50 to 175 °C": "no growth of CuAl, with solid Al2O3 favoured", "200 to 600 °C": "no growth of CuAl, with solid Al2O3 favoured; the co-reactant by itself, from the clean face, goes on depositing its own metal", "625 °C": "the cycles deposit an excess of the co-reactant's metal, off the film's composition, with solid Al2O3 favoured; the co-reactant by itself, from the clean face, goes on depositing its own metal", "650 °C": "no growth of CuAl, with solid Al2O3 favoured; the co-reactant by itself, from the clean face, goes on depositing its own metal"}}, "one_simulated_cycle": {"about": "Cycle 100 of rev-vdW-DF2's simulation at 400 °C, on each nm². Only the largest amounts are given.", "doses": [{"dose": "Cu(hfac)(vtms)", "gases_given_off_less_taken_up": {"Cu(hfac)(vtms)(g)": -0.013, "vtms(g)": 0.013}, "left_after_its_purge": {"Al*": 8.4, "F*": 4.4, "O*": 2.3, "CCCCC*": 1.1, "Al(C2H5)(hfac)*": 0.7}, "change_in_solids": {"Al(s)": -0.033}}, {"dose": "Al(C2H5)3", "gases_given_off_less_taken_up": {"C2H4(g)": 0.5, "Al(C2H5)3(g)": -0.21, "H2(g)": 0.18, "C2H6(g)": 0.13, "HF(g)": 0.021}, "left_after_its_purge": {"Al*": 8.4, "F*": 4.3, "O*": 2.3, "CCCCC*": 1.1, "Al(C2H5)(hfac)*": 0.71}, "change_in_solids": {"Al(s)": 0.21}}], "atoms_still_piling_up_in_each_cycle": {"C": 0.05, "H": 0.036, "F": 0.026, "O": 0.016, "Al": 0.0064}}, "simulated_window_up_to_400_°C": {"rev-vdW-DF2": "none", "r²SCAN+rVV10": "none", "optB88-vdW": "none", "RPBE": "none", "agreement": "No functional has one.", "rev-vdW-DF2, if every adsorbate crowds every other": "none"}}